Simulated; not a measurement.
{"material": "amorphous As₂₈Ge₂₃Se₃₂S₁₇", "nominal_atomic_percent": {"As": 28.0, "Ge": 23.0, "S": 17.0, "Se": 32.0}, "how_its_cells_were_made": "A learned potential (a NEP) cooled 6 melts of about 100 atoms (starting temperature 1200 K) at 0.7 K/ps, under 0.3 GPa, and another, PET-MAD, annealed them. VASP, in r²SCAN+rVV10 without spin, then relaxed each glass's atoms and volume at 0 K. The melts were cooled under a load, which was chosen to bring six trial glasses near their measured densities. So fast a quench leaves more disorder than a real glass has, and the composition may really crystallise or unmix.", "cell": "Number 3 of 6. One cell's values scatter about the glass's.", "atoms_in_the_cell": {"As": 28, "Ge": 23, "S": 17, "Se": 32}, "structure": {"method": "A learned potential's quench, last relaxed in r²SCAN+rVV10 by our DFT code.", "cubic_cell_side_angstrom": 14.07, "positions_angstrom": {"As": [[9.68, 13.89, 8.2], [9.23, 5.32, 1.31], [8.65, 1.42, 6.64], [10.25, 3.83, 13.62], [12.39, 6.71, 6.15], [13.38, 5.48, 8.04], [2.03, 10.82, 2.22], [3.27, 13.07, 13.95], [0.85, 13.77, 0.1], [12.3, 5.41, 13.69], [11.4, 3.34, 4.88], [8.71, 9.63, 3.14], [7.36, 7.54, 5.89], [12.41, 6.85, 9.87], [6.53, 10.81, 3.18], [5.23, 8.83, 6.07], [0.05, 9.61, 5.77], [6.61, 10.94, 5.74], [3.15, 8.66, 2.3], [1.22, 1.64, 12.68], [12.7, 13.41, 6.55], [4.03, 8.92, 14.02], [1.42, 3.43, 0.44], [13.23, 5.03, 4.43], [8.74, 9.63, 5.66], [2.26, 12.45, 10.35], [1.24, 8.03, 10.04], [0.03, 0.62, 4.95]], "Ge": [[9.57, 9.98, 13.18], [1.39, 11.32, 4.56], [5.31, 5.14, 3.54], [10.67, 11.63, 0.73], [8.26, 13.14, 12.01], [0.84, 12.89, 7.56], [0.7, 7.36, 2.88], [5.45, 2.15, 5.5], [1.33, 6.9, 7.84], [8.14, 7.89, 0.09], [5.25, 4.05, 8.83], [8.36, 4.53, 12.09], [0.54, 12.36, 12.15], [6.38, 1.95, 10.92], [13.29, 9.43, 13.65], [9.72, 6.78, 8.22], [9.97, 3.54, 2.85], [8.88, 1.27, 0.34], [3.7, 6.55, 11.4], [11.72, 0.22, 12.37], [2.59, 4.32, 5.9], [5.2, 8.8, 3.63], [4.19, 1.9, 2.02]], "S": [[6.32, 6.98, 2.78], [0.43, 3.71, 5.81], [12.82, 10.99, 1.03], [4.38, 0.97, 14.04], [8.0, 6.73, 12.08], [10.21, 6.04, 6.14], [1.04, 10.21, 12.59], [3.68, 12.35, 2.0], [3.16, 5.55, 7.68], [8.93, 11.16, 11.29], [1.72, 8.1, 5.95], [6.62, 13.82, 10.63], [6.45, 1.04, 7.15], [5.43, 5.52, 10.6], [4.39, 2.23, 10.1], [3.36, 2.28, 6.28], [9.74, 0.77, 11.49]], "Se": [[9.41, 13.36, 5.86], [7.67, 13.1, 0.19], [3.54, 8.68, 10.35], [11.26, 6.64, 1.43], [6.55, 4.26, 5.36], [1.86, 2.1, 2.43], [0.27, 7.46, 0.43], [6.31, 9.65, 0.05], [0.84, 10.98, 9.01], [9.94, 11.7, 3.02], [13.04, 2.13, 11.9], [12.41, 12.35, 11.27], [11.87, 0.89, 8.21], [2.68, 12.69, 5.99], [1.53, 0.38, 9.19], [11.51, 8.84, 12.24], [12.29, 1.5, 3.62], [11.35, 14.02, 0.65], [13.18, 9.07, 3.63], [6.76, 2.9, 13.07], [5.3, 0.61, 3.68], [3.02, 5.52, 3.92], [10.61, 5.19, 9.78], [13.21, 3.73, 1.12], [5.38, 3.9, 1.55], [7.45, 7.32, 8.3], [4.22, 6.57, 13.72], [11.12, 8.59, 8.78], [13.67, 12.68, 3.71], [8.59, 1.72, 2.83], [1.47, 5.79, 11.04], [7.96, 3.47, 9.83]]}}, "density": {"method": "The volume that VASP's r²SCAN+rVV10 gave after the learned potential's quench.", "known_error": "It was about 4% under the measured density in 32 chalcogenide glasses and films.", "g_per_cm3": 4.08}, "thermal_conductivity": {"method": "Calculated by the harmonic theory of Allen and Feldman, in r²SCAN+rVV10 without spin, by our plane-wave PAW DFT code. That relaxed the cell's atoms again at its volume, to 0.003 eV/Å, and found its force constants by perturbation theory, at 300 eV and Γ. They were interpolated to 4×4×4 wavevectors, with the long-ranged forces of the Born charges. A mode's diffusivity sums its couplings to the others by the heat flux, and we gave that sum's delta function a Gaussian's standard deviation of 0.47 meV, which is four spacings of the lower half of the modes. The modes have Bose–Einstein statistics, and the structure is frozen at every temperature. Anharmonicity, the long free paths of sound waves, any electrons' heat and a film's interfaces are left out.", "known_error": "It usually reads low, and it failed its check on changes. For about 35 chalcogenide glasses and films at room temperature, it gave a median of about 0.75 of the measured value, and 0.6 to 1.15 for eight in ten. Most bulk selenides read about 0.7, as did Ge₂Sb₂Te₅, the best-measured film, while one laboratory's films and two Te-rich glasses mostly read high. It followed the changes among bulk Ge–Ga–Se glasses, but among like tellurides it did worse than assuming none. Other temperatures are unchecked, and many such glasses soften or crystallise below 600 K.", "at_300_k_w_per_m_k": 0.167, "along_x_y_and_z_at_300_k_w_per_m_k": [0.179, 0.168, 0.154], "by_temperature_w_per_m_k": {"100 K": 0.149, "150 K": 0.159, "200 K": 0.163, "250 K": 0.166, "300 K": 0.167, "400 K": 0.168, "500 K": 0.169, "600 K": 0.169}}, "dielectric_response": {"method": "Perturbation theory in r²SCAN+rVV10 by our DFT code, on one shifted k-point, with the ions' part from the harmonic modes at Γ. One soft mode can dominate that part in a cell.", "known_error": "These weren't checked against measurements, and defect levels in a quenched cell's gap can inflate them. In 99 chalcogenide cells the electronic constant was a median 6% above that of a method in VASP, and the static one 9%. In this cell, the program warned that the k-points may be too few for this response.", "electronic_dielectric_constant": 8.12, "static_dielectric_constant": 12.3, "mean_born_charges_e": {"As": 0.62, "Ge": 2.38, "S": -1.75, "Se": -1.33}}, "run_times": ["r²SCAN+rVV10 relaxation, perturbation theory with a field and Allen–Feldman sums in our DFT code (100 atoms): 972 s on 16 vCPUs (AMD EPYC)."]}